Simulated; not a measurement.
{"film": "amorphous InGaZnO₄ of low density (4.75 g/cm³)", "defect": "one H in an oxygen vacancy", "method": "Plane-wave PAW DFT in VASP 6.6.1, with the potentials In_d, Ga_d_GW, Zn, O and H, at 450 eV, in a periodic amorphous cell of about 72 metal atoms, made self-consistent at the one k-point (¼, ¼, ¼). Each run begins with a rough one in PBEsol, which in a charged cell gives a BRMIX warning, as it starts from neutral atoms. Every run is a single point at a structure that r²SCAN relaxed in our DFT code, in a cell that a learned potential had quenched. A defect's structure is a minimum from a search about one site. It needn't be the lowest there, nor its charge the stable one. The cell has one defect for about 100 O, and a uniform background cancels any charge. Its O are matched to the perfect film's by the least movement, which also names any vacant site, and a distance from the defect is from the nearest of that site and its H. r²SCAN and LAK are meta-GGAs, and HSE06 is a screened hybrid. A quadrupole coupling, as NMR sees it, is C_Q = eQV_zz/h, where V_zz is the largest principal value in size of the electric field gradient at the nucleus, with the atoms at rest and no spin. η is that tensor's asymmetry, from 0 to 1, and near 1 the sign of C_Q means little. Q is 2.85783 for ²H, −25.58 for ¹⁷O, 772 for ¹¹⁵In, 107 for ⁷¹Ga and 122 for ⁶⁷Zn, in mb (Pyykkö, Mol. Phys. 116, 1328, 2018), the last good to 8%. The cores are frozen, so their polarisation is left out. The atoms described are any H, any hydroxyl's O, the nearest metal to any H on metal and, where electrons are trapped, the nearby metal or pair of metals whose spheres gain most s electrons in r²SCAN. Beside an H, those must also match the metals that hold the electrons in our DFT code. If that leaves no O or no metal, the most changed one is added, which is that within 4 Å whose 1s level the defect moves most, up or down. In, Ga and Zn count as bonded to O within 2.65, 2.35 and 2.5 Å, and to H within 2.45, 2.2 and 2.25, and H to O within 1.3.", "film's_making": "The film is modelled by 8 cubic, periodic and stoichiometric cells of 168 atoms, with no surface and no hydrogen of their own. A learned potential cooled each from a melt, at 10 K/ps from 1,900 to 700 K, in a swollen box that it then released, which left it less dense, with wider voids. r²SCAN relaxed the cells to zero pressure, though a cube keeps a shear stress of about 1 GPa, and aged them: it put a vacancy (neutral, and +2) or a proton at each O, or a hydride beside each metal atom, relaxed, undid that and relaxed again, and kept any form that was over 0.04 eV lower with no O–O or metal–metal bond. A wider search can still find lower ones. A sputtered or ALD film isn't made so, and its structure may differ.", "known_errors": "Against PySCF's r²SCAN with all electrons in 11 small molecules, the gradients at In, Ga and Zn were on average 10 to 12% too small with the usual potentials, and 2 to 4% with semicore ones, which free the next s and p shells. With either they were about 4% too small at O, and 3% too large at H. In four cells of amorphous InGaZnO₄, semicore potentials raised In's by 10%, Ga's by 9% and Zn's by 4%. No value here is corrected for that. In five defects' cells with the usual potentials, a cutoff of 600 eV or four k-points moved an element's in r²SCAN by under 1% on average. No larger cell was tried, and no second code has repeated a film.", "lab_check": "Against seven measured couplings of Zn, Ga and O in crystalline oxides and hydroxides, r²SCAN's median miss was 20%, which misses our bar of 15%, LAK's 20% and HSE06's 18%. r²SCAN's were 20 to 26% too small at three Ga, 43% at the one Zn, and up to 17% too large at three O. With semicore potentials, which we tried afterwards, its median miss was 18%. We found none at In or H, or in a film.", "series": "Quadrupole couplings: single H atoms in oxygen vacancies in amorphous InGaZnO₄ of low density (4.75 g/cm³)", "cell": {"name": "cell 6, site 84", "atoms_with_no_defect": "In24 Ga24 Zn24 O96", "side_Å": 13.84, "film's_density_g/cm³": 4.75}, "charge": "−1", "hydrogen_is": "H on metal", "metals_about_the_vacant_site_in_the_perfect_film": "InGa2Zn", "atoms_within_4_Å_of_the_defect_or_described_below,_by_their_numbers_in_this_cell,_xyz_in_Å": "the vacant site: -0.11 0.39 -0.30; H 167: 0.00 0.00 0.00; Ga 35: -1.24 -0.73 0.69; Ga 28: 1.43 -0.39 -1.60; In 14: 1.29 1.80 0.85; O 158: 0.43 0.63 -2.64; O 115: 2.47 0.37 -0.19; O 81: -0.60 2.49 1.35; O 166: 0.76 -2.17 -1.47; O 159: -2.52 0.53 1.00; O 103: -0.72 -1.54 2.25; O 140: -1.97 -2.09 -0.33; Ga 26: 0.11 2.38 -2.41; O 142: 1.32 2.87 -1.06; Zn 61: -2.76 1.72 -0.57; O 100: 1.55 0.47 2.59; O 83: -1.61 2.85 -1.82; Zn 58: -0.41 -3.31 -0.51; Ga 25: 0.21 -0.49 3.44; In 8: -2.02 1.68 2.72; O 144: 0.70 -3.69 1.10; O 97: 2.95 -1.19 -2.40; Zn 53: -4.56 0.35 -1.20", "about_this_form": ["A wider search in r²SCAN has since found a lower form at this site and charge.", "Its H is bonded as at charge +1, and metals nearby trap the two further electrons. Except in Ga-rich films with no In, such forms nearly always lie over their site's form at +1 in HSE06, even with the Fermi level at the conduction edge."], "nuclei": [{"nucleus": "²H of atom 167", "is": "an H on metal", "neighbours_(and_how_many_O_each_metal_has)": "Ga at 1.59 Å (3 O), Ga at 2.18 Å (4 O), In at 2.37 Å (5 O); nearest O at 2.50 and 2.73 Å", "C_Q_MHz": {"r²SCAN": 0.075, "LAK": 0.079, "HSE06": 0.076}, "η": {"r²SCAN": 0.23, "LAK": 0.23, "HSE06": 0.23}}, {"nucleus": "¹⁷O of atom 159", "is": "the most changed O within 4 Å", "neighbours_(and_how_many_O_each_metal_has)": "Ga at 1.83 Å (3 O), Zn at 1.99 Å (3 O), In at 2.13 Å (5 O)", "from_the_defect_Å": 2.75, "in_the_perfect_film": "Ga at 1.91 Å (4 O), Zn at 1.93 Å (3 O), Zn at 1.99 Å (5 O), In at 2.34 Å (5 O)", "moved_from_there_Å": 0.11, "in_the_perfect_film_in_r²SCAN": {"C_Q_MHz": -2.23, "η": 0.74}, "C_Q_MHz": {"r²SCAN": 4.5, "LAK": 4.21, "HSE06": 4.59}, "η": {"r²SCAN": 0.19, "LAK": 0.18, "HSE06": 0.2}}, {"nucleus": "⁷¹Ga of atom 35", "is": "the nearest metal to an H on metal", "neighbours": "O at 1.83, 1.84 and 1.85 Å; H at 1.59 Å; nearest metal Zn at 2.96 Å", "from_the_defect_Å": 1.59, "in_the_perfect_film": "O at 1.82, 1.83, 1.84 and 1.91 Å; nearest metal Zn at 2.86 Å", "moved_from_there_Å": 0.09, "in_the_perfect_film_in_r²SCAN": {"C_Q_MHz": 16.8, "η": 0.42}, "C_Q_MHz": {"r²SCAN": 8.1, "LAK": 7.9, "HSE06": 8.1}, "η": {"r²SCAN": 0.25, "LAK": 0.23, "HSE06": 0.17}}, {"nucleus": "⁶⁷Zn of atom 53", "is": "a metal with a share of the trapped electrons", "neighbours": "O at 1.91 Å; nearest metal Zn at 2.35 Å", "from_the_defect_Å": 4.54, "in_the_perfect_film": "O at 1.88, 1.92 and 1.93 Å; nearest metal Ga at 2.96 Å", "moved_from_there_Å": 1.83, "s_electrons_gained_in_r²SCAN": 0.21, "in_the_perfect_film_in_r²SCAN": {"C_Q_MHz": 52.3, "η": 0.25}, "C_Q_MHz": {"r²SCAN": -47.8, "LAK": -47.6, "HSE06": -49.5}, "η": {"r²SCAN": 0.1, "LAK": 0.1, "HSE06": 0.09}}, {"nucleus": "⁶⁷Zn of atom 61", "is": "a metal with a share of the trapped electrons", "neighbours": "O at 1.99, 2.00 and 2.04 Å; nearest metal Zn at 2.35 Å", "from_the_defect_Å": 2.98, "in_the_perfect_film": "O at 1.95, 1.99, 2.02, 2.09 and 2.35 Å; nearest metal Ga at 2.86 Å", "moved_from_there_Å": 1.01, "s_electrons_gained_in_r²SCAN": 0.07, "in_the_perfect_film_in_r²SCAN": {"C_Q_MHz": -21.5, "η": 0.43}, "C_Q_MHz": {"r²SCAN": 13.7, "LAK": 13.9, "HSE06": 14.4}, "η": {"r²SCAN": 0.84, "LAK": 0.84, "HSE06": 0.77}}], "other_atoms_within_4_Å": {"columns": "the atom (and its neighbours), its distance from the defect in Å, C_Q in MHz in the perfect film in r²SCAN, the same here in r²SCAN, LAK and HSE06, and η here in r²SCAN", "rows": ["Ga 28 (4 O and 1 H, was 5 O) 2.16 -10.4 -25.2 -25.2 -26.2 0.79", "In 14 (5 O and 1 H, was 6 O) 2.30 -159 -218 -216 -230 0.81", "O 158 (Ga2, was Ga2Zn) 2.41 4.85 -5.60 -5.24 -5.82 0.45", "O 115 (InGa2) 2.50 4.65 5.44 4.99 5.67 0.40", "O 81 (In3, was In3Zn) 2.72 1.74 -2.73 -2.52 -2.92 0.67", "O 166 (Ga2Zn) 2.73 5.25 5.49 5.06 5.68 0.46", "O 103 (InGa2) 2.82 5.54 5.58 5.16 5.78 0.29", "O 140 (Ga2Zn) 2.89 4.87 4.80 4.45 4.98 0.70", "Ga 26 (4 O) 2.91 19.7 -14.3 -14.2 -14.8 0.15", "O 142 (InGa2) 2.96 5.25 5.77 5.38 5.95 0.27", "O 100 (In2Ga) 3.06 6.22 6.23 5.70 6.51 0.27", "O 83 (InGaZn2) 3.26 2.59 -1.80 1.62 -1.95 0.96", "Zn 58 (4 O) 3.38 18.7 18.3 18.5 18.4 0.81", "Ga 25 (4 O) 3.48 10.1 11.8 11.8 -12.3 1.00", "In 8 (5 O) 3.79 -224 200 197 209 0.41", "O 144 (InGaZn) 3.91 6.36 6.26 5.74 6.48 0.23", "O 97 (Ga3) 3.99 5.22 5.13 4.75 5.29 0.41"]}, "run_times": ["r²SCAN ground state, with core levels and field gradients, in VASP, 2 runs (168 atoms): 946 to 1,453 s each on 16 vCPUs (Intel Xeon).", "LAK ground state, with core levels and field gradients, in VASP (168 atoms): 866 s on 16 vCPUs (Intel Xeon).", "HSE06 ground state, with core levels and field gradients, in VASP (168 atoms): 2,978 s on 16 vCPUs (Intel Xeon)."]}